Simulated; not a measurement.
{"formula": "Mg8In2Sb", "space_group": "C2/m", "property": "optical response and colour of a metal", "method": {"name": "r²SCAN", "program": "dft", "known_error": "In our tests on 21 metals, its reflectance near 633 nm missed the measured one by 4 percentage points in the median, but by 19 to 28 in copper, TiN and AuAl₂, and in an earlier test by 38 in VN."}, "notes": ["The spectrum is that of independent particles, without local fields or spin–orbit coupling. The free electrons' damping isn't calculated, but taken as 0.1 eV. The transitions between bands are smeared by 0.1 eV, and their lifetimes, which would smooth peaks and dips, are left out.", "A reflectance is a flat surface's at normal incidence, and the colour is that of its mirror reflection in daylight. They and ε are means over polarisations. The film is free-standing and has that mean ε, and the sunlight is AM1.5G. The sphere is far smaller than the wavelength, and a value for a range is a mean over photon energy.", "The lowest plasmon is taken as the first energy at which ε₁ rises through zero with an ε₂ under 2, or under 5 if that zero is sharp. The strongest peak of energy loss can lie far higher. Over 8 eV ε₁ often grazes zero, so the plasmon can be many eV wide, and another zero could have counted. Its energy hasn't been tested against measurement."], "structure": {"cell": {"a": 16.257, "b": 4.453, "c": 7.142, "beta": 105.62}, "sites": [["Mg", "4i", 0.0935, 0, 0.4584], ["Mg", "4i", 0.1816, 0, 0.9147], ["Mg", "4i", 0.3585, 0, 0.8051], ["Mg", "4i", 0.4549, 0, 0.2753], ["In", "4i", 0.2763, 0, 0.3505], ["Sb", "2a", 0, 0, 0]], "relaxed_in": "r²SCAN", "starting_structure": "a calculated one from the Alexandria database"}, "values": {"unscreened_plasma_energy_of_free_electrons_eV": 6.05, "least_unscreened_plasma_energy_over_polarisations_eV": 5.69, "polarisation_of_plasmon_and_onset": "none, as they are those of the mean ε", "lowest_plasmon_eV": 11.9, "interband_onset_eV": null, "reflectance_percent": {"450 nm": 80, "550 nm": 78, "633 nm": 78, "650 nm": 79}, "permittivity_at_633_nm": {"ε1": -24, "ε2": 21}, "interband_ε2": {"0.5 eV": 143, "0.75 eV": 86, "1 eV": 60, "1.25 eV": 40, "1.5 eV": 32, "2 eV": 20, "3 eV": 7.7, "5 eV": 1.7}, "plasmonic_quality_−ε1/ε2_at_633_nm": 1.1, "colour_CIELAB": {"L*": 91, "a*": 0, "b*": -1, "C*": 1}, "sunlight_absorbed_by_an_opaque_piece_percent": 19, "daylight_through_a_10_nm_film_percent": 16, "width_of_hyperbolic_range_eV": 0.0, "absorption_of_a_small_sphere_in_water_um2_per_um3": {"400 to 700 nm": 8.2, "700 to 1350 nm": 2.2}, "mean_interband_ε2_from_800_to_2500_nm": 65}, "ground_state": {"method": "r²SCAN", "program": "dft", "energy_above_hull_meV_per_atom": 92, "magnetic_order": "none"}, "notes_on_the_results": {"notes": ["The free electrons' plasma energy is 6.05 eV (6.2 at 18° from c, 6.2 along b and 5.7 at 34° from a). With the transitions between bands, the lowest plasmon lies at 11.90 eV, where the mean ε₁ rises through zero and ε₂, with the free electrons' part, is 0.12.", "The mean ε₂ of the transitions between bands is already over 1 at 0.3 eV, the lowest energy that is looked at, so no onset is given. A clear window, in which it stays under 1 just above the plasmon, is looked for only where the plasmon lies under 5 eV.", "At 633 nm, depending on the polarisation, the reflectance runs from 73 to 83%, a contrast of 10 points.", "The absorption of a small sphere of it in water has no strong, clear peak between 0.5 and 5 eV, but rises to 141 μm² per μm³ by 5 eV. The sphere's plasmon needs ε₁ near −3.5 and a small ε₂."]}, "run_times": {"this_property": ["r²SCAN single point with independent-particle optics (11 atoms, 240 k-points, 120-point k-mesh for the optics, 135 bands, k·p interpolation between the k-points): 50 s on 16 vCPUs (AMD EPYC)."]}}